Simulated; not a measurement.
{"property": "formation energy and charge levels of a defect in a 2D semiconductor or insulator", "host": "monolayer WS₂ (2H)", "formula": "WS2", "defect": "vanadium (V) on a site of W beside an adatom of H", "symbol": "V_W–H_ad", "series": ["Atoms on a site of W, beside an adatom of H, in monolayer WS₂, with what is put in changing", "Monolayers with V on the site of a cation beside H as an adatom, with the host changing"], "method": "Plane-wave PAW DFT in our DFT code, on a free-standing monolayer that repeats only in its plane, with no symmetry and no vibrations. r²SCAN+rVV10 made 124 rough relaxations in a cell of 48 sites at one k-point, from different sites, remade bonds, random moves and net spins, and from the lowest neutral shapes among 120 relaxations in the learned potential PET-MAD and in another. r²SCAN+rVV10 relaxed the lowest few at each charge in the main cell of 108 sites at Γ, and HSE06, which has no dispersion here, relaxed the lowest few of those, and each charge's shape at the next. r²SCAN+rVV10 also tried HSE06's lowest. rev-vdW-DF2 relaxed only r²SCAN+rVV10's lowest, or failing that HSE06's. Each of these three functionals has its own lattice, which is held. Forces were brought under 0.025 eV/Å. The charges from −2 to +2 were tried. The screened hybrid is a single point on HSE06's structure. It is r²SCAN with a share of exact exchange that follows the sheet's calculated screening, from 7% at short range to 100% at long range. Spin–orbit coupling is only in the values that name it, which are single points with any moment along the normal. Each listed charge's lowest state in the main cell was tested by our DFT code's search for lower electronic states. A charged cell is corrected to a lone defect by our own form of the dielectric-slab correction (after Komsa and others, Phys. Rev. X 4, 031044), with r²SCAN+rVV10's static polarisabilities and the far atoms' potentials.", "lab_check_and_known_error": "This kind missed its lab check for levels, sites and ionisation energies, and passed it for the type of doping. The levels were measured by tunnelling in Mo and W dichalcogenides on substrates, while these sheets are free, and are themselves uncertain by 0.1 to 0.35 eV. With spin–orbit shifts added, HSE06's one-electron levels missed 21 measured depths by 0.30 eV on average (14% of the gap, against a mark of 10%), mostly by being shallower, and ordered 87% of clearly different pairs rightly. Its charge transition levels missed 12 by 0.29 eV (15%), the screened hybrid's by 0.27 (14%), and both ordered only 55% rightly. HSE06 had the measured type of doping in 24 of 26 cases, and the site, shape or spin in 10 of 14, some of them measured on thicker crystals, and two hosts' ionisation energies missed by 3% on average. Before doubtful measurements were set aside those were 25 of 29, 10 of 15 and, for three hosts, 6%. No formation energy was checked against a measurement. In r²SCAN+rVV10, and mostly in Mo and W dichalcogenides, a cell about twice as large moved formation energies and levels by 0.02 eV on average (under 1% of the mean energy or gap), though a shallow carrier's can move by 0.2. In that functional VASP repeated 49 formation energies to 0.02 eV on average (0.7% of their mean size), and 99 levels to under 0.01 eV (0.3% of the gap). In 59 cases from across this kind, a search with three times the starts found an HSE06 state that was over 0.1 eV lower (4% of a typical gap) at 10 of 195 charges, by up to 0.85 eV, though at none in a Mo or W dichalcogenide.", "definitions": "A defect counts as named while its guests stay near their sites and no other atom leaves its own by most of a bond. Other defects of the same atoms, such as swaps, weren't searched in full. Charge transition levels are thermodynamic, between the lowest shapes and spins found at each charge, and include the weakly screened energy of charging a sheet in vacuum. Of the band gaps, only the screened hybrid's and G₀W₀'s have that energy too, so a level just beyond another method's edge (a negative depth) can be inside a free sheet's gap. The screened hybrid's depths can be a few tenths of an eV too large, as its gap is mostly wider than G₀W₀'s and lacks spin–orbit coupling. A substrate or a dielectric would narrow the gap, and make donors and acceptors shallower. A carrier spreads over the cell if its mean weight on the outer half of the atoms is over 60% of that on all. A charge that is only such a carrier isn't counted, and a method that doesn't hold a charge has no value for its levels. A defect that is positive at mid-gap acts as a donor, and one that is negative as an acceptor, while a neutral one may still be a deep trap. There two charges are given where a level lies within 0.1 eV, and a neutral defect's spread carrier counts as given up. The screening length is 2π times the in-plane polarisability. One-electron levels are Kohn–Sham eigenvalues above that method's valence band, aligned by the far atoms with no charge correction. They're among the ten bands on either side of the last filled one, less those that spread over the cell. Without spin or spin–orbit coupling each holds two electrons. HSE06's solid reservoirs have r²SCAN+rVV10's cells, which are scaled to its own minimum unless they hold layers, chains or molecules. In a limit that is rich in one of the host's elements, the monolayer sets the other's, and no further compound is considered. A method in which the monolayer is unstable against its elements has no such limits. Heights count from the bent sheet, and nearest atoms are in Å from the defect's middle, with z along the normal. Moments are Hirshfeld's. A small v is a vacancy.", "notes": ["HSE06 suits metals poorly, so its formation energies that rest on metallic vanadium are less sure, though the levels don't rest on that. In HSE06, r²SCAN+rVV10 and rev-vdW-DF2 that metal has a cohesion of about 3.5, 4.9 and 5.6 eV an atom.", "In HSE06 and r²SCAN+rVV10 neutral V_W–H_ad is metastable, since the same atoms are lower as another defect, which is described at the end. No barrier between them was calculated, and no other neutral value is of that form.", "At the charge +2, HSE06 didn't hold a further hole at the defect.", "In HSE06 the level to the charge -2 lies well inside the conduction band, and isn't listed.", "In the screened hybrid the charge +1 is stable over less than 0.15 eV, which is within the method's error."], "host_values": {"lattice_constants_Å": {"HSE06": [3.159], "r²SCAN+rVV10": [3.17], "rev-vdW-DF2": [3.173]}, "bonds_in_HSE06_Å": {"W–S": [2.4]}, "band_gap_eV": {"HSE06": 2.36, "screened hybrid": 2.93, "r²SCAN+rVV10": 1.97, "rev-vdW-DF2": 1.86, "r²SCAN+rVV10 with spin–orbit coupling": 1.71, "G₀W₀ from r²SCAN, on HSE06's structure": 2.7}, "valence_band_from_the_vacuum_eV": {"HSE06": -6.11, "screened hybrid": -6.43, "r²SCAN+rVV10": -5.95, "rev-vdW-DF2": -5.93, "r²SCAN+rVV10 with spin–orbit coupling": -5.72}, "static_screening_length_in_r²SCAN+rVV10_Å": 37.7, "formation_energy_eV_per_formula_unit": {"HSE06": -2.74, "r²SCAN+rVV10": -2.55, "rev-vdW-DF2": -2.49}}, "formation_energy_when_neutral_eV": {"caution": "Some of these results are doubtful; see the notes after them.", "from non-magnetic bcc V, H₂ gas and bcc W": {"HSE06": 0.2, "r²SCAN+rVV10": 0.18, "rev-vdW-DF2": 0.33}, "on the two limits": "They are lower bounds, since a guest's own compounds with the host's elements may form first, which can raise them by several eV.", "W-rich, with V from non-magnetic bcc V and H from H₂ gas": {"HSE06": 0.2, "r²SCAN+rVV10": 0.18, "rev-vdW-DF2": 0.33}, "S-rich, with V from non-magnetic bcc V and H from H₂ gas": {"HSE06": -2.55, "r²SCAN+rVV10": -2.37, "rev-vdW-DF2": -2.16}, "notes_on_the_results": {"caution": ["At the charge 0 the same atoms were 0.1 eV lower as another defect, in HSE06, which isn't counted."]}}, "energy_to_part_it_into_its_two_neutral_defects_eV": {"HSE06": 1.77, "r²SCAN+rVV10": 1.64, "rev-vdW-DF2": 1.62}, "charge_with_the_Fermi_level_at_mid_gap": {"HSE06": "0", "screened hybrid": "0", "r²SCAN+rVV10": "0", "rev-vdW-DF2": "0"}, "charges_stable_within_the_gap": {"HSE06": [0, -1], "screened hybrid": [1, 0, -1]}, "charge_transition_levels": [{"transition": "(+1/0)", "caution": "Some of these results are doubtful; see the notes after them.", "from_the_vacuum_eV": {"HSE06": -6.33, "screened hybrid": -6.34}, "above_the_valence_band_eV": {"HSE06": -0.22, "screened hybrid": 0.09}, "below_the_conduction_band_eV": {"HSE06": 2.58, "screened hybrid": 2.84}, "notes_on_the_results": {"caution": ["At the charge +1 the same atoms were 0.2 eV lower as another defect, in r²SCAN+rVV10's rough search, which isn't counted. At the charge 0 the same atoms were 0.1 eV lower as another defect, in HSE06, which isn't counted."]}}, {"transition": "(0/-1)", "caution": "Some of these results are doubtful; see the notes after them.", "from_the_vacuum_eV": {"HSE06": -4.29, "screened hybrid": -4.21, "r²SCAN+rVV10": -4.15, "rev-vdW-DF2": -4.1, "r²SCAN+rVV10 with spin–orbit coupling": -4.15}, "above_the_valence_band_eV": {"HSE06": 1.82, "screened hybrid": 2.22, "r²SCAN+rVV10": 1.8, "rev-vdW-DF2": 1.83, "r²SCAN+rVV10 with spin–orbit coupling": 1.57}, "below_the_conduction_band_eV": {"HSE06": 0.54, "screened hybrid": 0.71, "r²SCAN+rVV10": 0.17, "rev-vdW-DF2": 0.04, "r²SCAN+rVV10 with spin–orbit coupling": 0.14}, "notes_on_the_results": {"caution": ["At the charge 0 the same atoms were 0.1 eV lower as another defect, in HSE06, which isn't counted."]}}], "agreement_of_the_methods": "HSE06, r²SCAN+rVV10 and rev-vdW-DF2 agree on the sign of the formation energy from the elements, and span 0.15 eV, or 45% of the largest. HSE06, screened hybrid, r²SCAN+rVV10 and rev-vdW-DF2 agree on its charge at mid-gap. From the vacuum, the 2 functionals' (+1/0) levels span 0.01 eV, or 0% of HSE06's gap. From the vacuum, the 4 functionals' (0/-1) levels span 0.19 eV, or 8% of HSE06's gap.", "states": [{"charge": 1, "method": "HSE06", "net_spin_μB": 1, "structure": "One V lies 0.10 Å sideways from a site of W, with 6 S at 2.31 (×2), 2.33, 2.36 (×2) and 2.38 Å and 6 W at 3.06, 3.11 (×2), 3.22, 3.28 and 3.34 Å. One H lies 1.20 Å beyond the sheet's outer plane of atoms, in line with a site of S along the normal, with 1 S at 1.35 Å. The V and the H are 3.36 Å apart.", "largest_moments_μB": ["V 0.57", "W 0.14", "W 0.13", "W -0.05"], "Bader_charges_e": ["V +1.43", "H +0.09"], "one_electron_levels_in_the_gap_eV": {"HSE06": ["1.84: up, empty, 43% on W, 33% on V, 24% on S", "2.19: up, empty, 58% on W, 23% on S, 18% on V", "2.34: up, empty, 55% on W, 27% on S, 18% on V", "0.35: down, empty, 53% on W, 35% on S, 11% on V"]}, "charge_correction_eV": 0.81, "nearest_atoms": ["V 0.86 0.46 0.02", "H -0.86 -0.46 2.76", "S -0.78 -0.45 1.42", "S -0.79 -0.44 -1.44", "S 2.32 -0.44 -1.52", "S 2.34 -0.45 1.56", "S 0.76 2.25 -1.51", "S 0.76 2.27 1.53", "W 3.92 0.45 0.01", "W 2.34 3.19 0.01", "W 2.33 -2.29 0.01", "W -0.81 3.22 0.00", "W -0.82 -2.35 0.01", "W -2.48 0.46 0.01", "S -2.40 2.28 1.56", "S -4.02 -0.48 1.58", "S -2.42 -3.22 1.57", "S 0.77 -3.22 1.58"]}, {"charge": 0, "method": "HSE06", "net_spin_μB": 0, "structure": "One V lies 0.07 Å sideways from a site of W, with 6 S at 2.31, 2.33 (×4) and 2.36 Å and 6 W at 3.10 (×2), 3.16 (×2) and 3.27 (×2) Å. One H lies 1.20 Å beyond the sheet's outer plane of atoms, in line with a site of S along the normal, with 1 S at 1.35 Å. The V and the H are 3.37 Å apart.", "Bader_charges_e": ["V +1.42", "H +0.07"], "one_electron_levels_in_the_gap_eV": {"HSE06": [], "r²SCAN+rVV10 with spin–orbit coupling": []}, "nearest_atoms": ["V 0.85 0.49 0.02", "H -0.85 -0.49 2.76", "S -0.74 -0.43 1.42", "S -0.75 -0.43 -1.46", "S 0.79 2.24 -1.52", "S 2.33 -0.43 -1.52", "S 0.79 2.26 1.55", "S 2.35 -0.44 1.55", "W 3.94 0.45 0.01", "W 2.36 3.19 0.01", "W -0.80 3.18 0.01", "W 2.36 -2.28 0.01", "W -2.42 0.48 0.01", "W -0.79 -2.34 0.01", "S -2.39 -3.21 1.57", "S -3.97 -0.46 1.57", "S -2.38 2.30 1.57", "S 0.80 -3.21 1.57"], "next_states_found": [{"higher_by_eV": {"HSE06": 0.24}, "net_spin_μB": 0, "structure": "One V lies on a site of W, with 1 H at 1.83 Å, 6 S at 2.34 (×3), 2.37 (×2) and 2.55 Å and 6 W at 3.16 (×4) and 3.17 (×2) Å. One H lies 1.77 Å along the normal and 0.51 Å sideways from a site of W, with 1 S at 1.45 Å and 1 V at 1.83 Å. The V and the H are 1.83 Å apart."}]}, {"charge": -1, "method": "HSE06", "net_spin_μB": 1, "structure": "One V lies 0.12 Å along the normal and 0.11 Å sideways from a site of W, with 6 S at 2.32 (×3), 2.36 (×2) and 2.74 Å and 6 W at 3.08 (×2), 3.17 (×2) and 3.28 (×2) Å. One H lies 1.05 Å beyond the sheet's outer plane of atoms, leaning from its nearest atom, with 1 S at 1.37 Å. The V and the H are 4.10 Å apart.", "largest_moments_μB": ["V 1.12", "S 0.06"], "Bader_charges_e": ["V +1.42", "H +0.01"], "one_electron_levels_in_the_gap_eV": {"HSE06": ["0.10: up, filled, 52% on W, 33% on S, 15% on V", "0.21: up, filled, 60% on W, 30% on S, 10% on V", "0.32: up, filled, 37% on V, 33% on S, 24% on W, 6% on H", "0.27: down, filled, 60% on W, 32% on S, 8% on V", "0.31: down, filled, 47% on W, 39% on S, 14% on V"], "r²SCAN+rVV10 with spin–orbit coupling": ["0.11: filled", "0.17: filled", "0.67: filled"]}, "charge_correction_eV": 0.78, "nearest_atoms": ["V 1.31 0.76 -0.11", "H -1.31 -0.76 2.65", "S -0.43 -0.25 1.74", "S -0.32 -0.19 -1.44", "S 2.81 -0.22 -1.58", "S 1.21 2.55 -1.58", "S 2.77 -0.17 1.50", "S 1.24 2.48 1.50", "S -1.96 -2.97 1.59", "S -3.55 -0.21 1.59", "W -1.96 0.71 0.07", "W -0.36 -2.05 0.07", "W 4.39 0.70 -0.03", "W 2.80 3.45 -0.03", "W -0.37 3.44 0.01", "W 2.79 -2.04 0.01", "S -1.93 2.55 1.59", "S 1.24 -2.95 1.59", "W -3.52 -2.03 0.02"], "next_states_found": [{"higher_by_eV": {"HSE06": 0.31}, "net_spin_μB": 1, "structure": "One V lies 0.19 Å sideways from a site of W, with 6 S at 2.31 (×2), 2.38 (×2) and 2.40 (×2) Å and 6 W at 3.00, 3.07, 3.09, 3.27, 3.32 and 3.45 Å. One H lies 1.17 Å beyond the sheet's outer plane of atoms, in line with a site of S along the normal, with 1 S at 1.35 Å. The V and the H are 3.47 Å apart."}]}], "lowest_neutral_shapes_of_the_search": [{"method": "r²SCAN+rVV10, roughly, in the small cell", "above_the_lowest_eV": 0.0, "net_spin_μB": 0, "structure": "One V lies 0.07 Å sideways from a site of W, with 6 S at 2.32, 2.35 (×4) and 2.38 Å and 6 W at 3.11 (×2), 3.17 (×2) and 3.28 (×2) Å. One H lies 1.21 Å beyond the sheet's outer plane of atoms, in line with a site of S along the normal, with 1 S at 1.36 Å. The V and the H are 3.38 Å apart."}, {"method": "r²SCAN+rVV10, roughly, in the small cell", "above_the_lowest_eV": 0.23, "net_spin_μB": 0, "structure": "One V lies on a site of W, with 1 H at 1.84 Å, 6 S at 2.35 (×3), 2.39 (×2) and 2.56 Å and 6 W at 3.17 (×4) and 3.19 (×2) Å. One H lies 1.77 Å along the normal and 0.51 Å sideways from a site of W, with 1 S at 1.46 Å and 1 V at 1.84 Å. The V and the H are 1.83 Å apart."}, {"method": "r²SCAN+rVV10, roughly, in the small cell", "above_the_lowest_eV": 0.48, "net_spin_μB": 0, "structure": "One V lies on a site of W, with 6 S at 2.35 (×4) and 2.38 (×2) Å and 6 W at 3.15 (×2), 3.16, 3.18 (×2) and 3.22 Å. One H lies 0.32 Å beyond the sheet's outer plane of atoms, with 1 S at 1.44 Å and 1 W at 1.97 Å. The V and the H are 3.33 Å apart."}, {"method": "r²SCAN+rVV10, roughly, in the small cell", "above_the_lowest_eV": 1.29, "net_spin_μB": 2, "structure": "One V lies 0.17 Å along the normal and 0.15 Å sideways from a site of W, with 6 S at 2.31 (×2), 2.34, 2.37, 2.40 and 3.10 Å and 6 W at 3.05, 3.08, 3.15, 3.23, 3.33 and 3.38 Å. One H lies 1.87 Å along the normal and 0.83 Å sideways from a site of W, with 1 S at 1.35 Å. The V and the H are 2.27 Å apart."}], "the_same_neutral_atoms_as_another_defect": {"lower_by_eV": {"HSE06": 0.15, "r²SCAN+rVV10": 0.22}, "method": "HSE06", "net_spin_μB": 0, "structure": "One V lies on a site of W, with 1 H at 1.83 Å, 6 S at 2.33 (×2) and 2.38 (×4) Å and 6 W at 3.13 (×2), 3.17 (×2) and 3.19 (×2) Å. One H lies in the sheet's middle plane, in a hollow, with 1 V at 1.83 Å and 2 W at 1.85 Å. The V and the H are 1.83 Å apart."}, "run_times": ["r²SCAN+rVV10 single point in our DFT code (48 atoms): 13 s on 4 vCPUs (AMD EPYC).", "r²SCAN+rVV10 rough relaxations of the search, up to eight in turn, in our DFT code, 21 runs (49 atoms): 108 to 3,350 s each on 4 vCPUs (AMD EPYC, Intel Xeon).", "relaxations with a learned potential, and not DFT (49 atoms): 7 s on one shared H100.", "relaxations with the learned potential PET-MAD, and not DFT (49 atoms): 146 s on 16 vCPUs (AMD EPYC).", "r²SCAN+rVV10 single point in our DFT code, 5 runs (108 to 109 atoms): 25 to 123 s each on 16 vCPUs (AMD EPYC, Intel Xeon).", "r²SCAN+rVV10 relaxation in our DFT code, 13 runs (109 atoms): 41 to 339 s each on 16 vCPUs (AMD EPYC, Intel Xeon).", "HSE06 single point in our DFT code (108 atoms): 15 s on one H200.", "HSE06 relaxation in our DFT code, 6 runs (109 atoms): 128 to 660 s each on 16 vCPUs (AMD EPYC, Intel Xeon).", "HSE06 relaxation in our DFT code, 3 runs (109 atoms): 13 to 30 s each on one H200.", "r²SCAN+rVV10 search for a lower electronic state in our DFT code, 4 runs (109 atoms): 236 to 656 s each on 16 vCPUs (AMD EPYC, Intel Xeon).", "HSE06 search for a lower electronic state in our DFT code, 5 runs (109 atoms): 42 to 133 s each on one H200.", "screened hybrid single point in our DFT code (108 atoms): 26 s on one H100.", "screened hybrid single point with a search for a lower electronic state in our DFT code, 4 runs (109 atoms): 40 to 103 s each on one H200.", "rev-vdW-DF2 single point in our DFT code (108 atoms): 22 s on 16 vCPUs (AMD EPYC).", "rev-vdW-DF2 relaxation with a search for a lower electronic state in our DFT code, 4 runs (109 atoms): 72 to 187 s each on 16 vCPUs (AMD EPYC, Intel Xeon).", "r²SCAN+rVV10 spin–orbit single point in our DFT code (108 atoms): 12 s on one H200.", "r²SCAN+rVV10 spin–orbit single point with a search for a lower electronic state in our DFT code, 3 runs (109 atoms): 16 to 26 s each on one H200."]}